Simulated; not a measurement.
{"fragment": "SiH3SiH", "formula": "Si2H4", "face": "IrSi(011)", "about": "Part of a network of reactions for the thermal atomic layer deposition of IrSi on itself. The slab was cut from the crystal at rev-vdW-DF2's lattice (a = 5.556, b = 3.295, c = 6.265 Å), and is 7.4 Å thick, with its lowest 50% of atoms held and Si outermost. In rev-vdW-DF2 it had the lowest surface energy, by only 1 to 3%, of 38 endings of 9 low-index faces that aren't polar, each in its smallest cell, at chemical potentials midway between those of the film's equilibria with its two neighbouring solids. In rev-vdW-DF2's tests of this slab with Cl, CO and an adatom, a finer k-mesh than the energies' moved an energy of adsorption by up to 0.03 eV (1.6%), and more held layers by 0.07 eV (4.1%), where the percentages are of those energies' mean size.", "method": "Plane-wave PAW DFT. rev-vdW-DF2 made the structures and vibrations, from starts that learned potentials proposed, and r²SCAN+rVV10, optB88-vdW and RPBE are single points on those structures. optB88-vdW is close kin to rev-vdW-DF2, so their agreement shows little, and RPBE has no dispersion, so it binds large fragments too weakly. A star marks what is adsorbed. Each fragment is alone in its cell on a clean face, where a film that grows is crowded and rough. Energies are electronic, with no zero-point energy unless they say so. The slab is Ir48Si48, with its lowest 48 atoms held, in a cell of 1.57 nm² by 25 Å, with a dipole correction. Its k-mesh is 2×2 shifted for structures and 2×2 shifted for energies, which are extrapolated from a Gaussian smearing of 0.2 eV. Each energy had a search for lower electronic states. rev-vdW-DF2's also tested for a magnet, and the other methods have spin only where it found one. Free molecules and solids were relaxed in rev-vdW-DF2 too, in cells and meshes of their own, and each method has one cutoff for them and the slab. Atoms count as bonded within 1.22 times the sum of their covalent radii plus 0.1 Å, and hollows of different stacking aren't told apart. Wavenumbers are with the slab held still, so by the reduced mass the stretch of a bond to one of its atoms is too low, by up to about half where that atom is much the lighter.", "search": "The learned potential PET-MAD relaxed 40 starts, which were made by docking it at random sites. It then tried 16 changes to the lowest. Another learned potential relaxed 96 more starts. DFT relaxed 6 of the proposed structures.", "known_errors": ["Against 9 binding energies of H, O and small molecules on Ru, Rh and Ir, derived from measurements, the mean absolute error was 0.33 eV (29% of the mean size) in rev-vdW-DF2, 0.49 (43%) in r²SCAN+rVV10, 0.33 (29%) in optB88-vdW and 0.29 (25%) in RPBE. In rev-vdW-DF2, all of them were too strong. RPBE's error is mostly that of NH₃ and two alkanes, which it binds too weakly or not at all. In rev-vdW-DF2, 7 differences between them of over 0.2 eV (0.61 on average) were 25% off, and 100% had the right sign. So rev-vdW-DF2 missed our pass mark (0.2 eV and 25%, with differences under 50% off and 85% right in sign). Trends between faces are barely tested. No measured case had a halogen, a precursor or a large ligand, or was on Mo or a compound.", "A random 75 early fragments were searched again, about three times as hard and from another seed. In rev-vdW-DF2 that found a state over 0.1 eV lower (3% of a mean formation energy) in 6 of them, by at most 0.8 eV. The larger ones among them had had about 50 to 65 starts on PET-MAD, where later ones have 112."], "first_starts_that_became_something_else_on_PET-MAD": {"SiH2SiH* + H*": 9, "SiH3Si* + H*": 4, "SiHSiH* + 2 H*": 4, "SiH2Si* + 2 H*": 1}, "formation_energy_eV": {"reaction": "2 SiH4(g) → SiH3SiH* + 2 H2(g)", "rev-vdW-DF2": -1.48, "r²SCAN+rVV10": -1.62, "optB88-vdW": -1.37, "RPBE": -0.77, "range": "0.85 eV, 65% of their mean size (0.25 eV without RPBE)", "signs": "agree"}, "in_rev-vdW-DF2": {"bonded": "Si to 2 Ir", "bonds_to_the_slab_Å": {"Si1–Ir(s)": [2.38, 2.39]}, "own_bonds_Å": {"Si1–H2": 1.51, "Si1–Si3": 2.35, "Si3–H4": 1.5, "Si3–H5": 1.5, "Si3–H6": 1.5}, "bader_charge_e": 0.66, "bader_charges_e": {"Si1": 1.27, "H2": -0.64, "Si3": 1.97, "H4": -0.64, "H5": -0.64, "H6": -0.65}, "work_function_eV": {"clean": 4.95, "with_it": 4.86}, "d_band_centre_of_the_bonded_atoms_when_clean_eV": -2.11, "largest_move_of_a_slab_atom_Å": 0.22, "wavenumbers_cm-1": "54 60 115 133 234 290 454 473 480 527 709 833 896 905 2027 2120 2134 2142", "poses_and_their_eV_above_it_on_the_structures_mesh": [["Si to 2 Ir", 0.0], ["Si to 2 Ir; H to 1 Ir", 0.0], ["Si to 2 Ir", 0.02], ["Si to 2 Ir and 1 Si; Si to 1 Si; H to 1 Si", 0.44]], "structure_Å": "Si1 0.00 0.00 1.36; H2 -0.44 -1.28 2.02; Si3 1.05 1.39 2.93; H4 2.29 0.70 3.42; H5 1.43 2.67 2.26; H6 0.17 1.68 4.11; Ir(s) 1.22 -0.21 -0.68; Ir(s) -1.38 0.83 -0.39"}, "doubts": ["Some of these results are doubtful; see the notes after them."], "notes_on_the_results": {"doubts": ["In DFT 1 of its 6 starts didn't stay whole, and the lowest of those became SiH2SiH* + H*, so this minimum may be a high and short-lived one, whose energy is no guide to how strongly the face binds it."]}, "run_times": ["a search for a fragment's poses with the learned potential PET-MAD (102 atoms): 273 s on 16 vCPUs (AMD EPYC).", "relaxations with a learned potential, and not DFT (102 atoms): 15 s on one shared H100.", "rev-vdW-DF2 relaxation of a slab, 7 runs (96 to 102 atoms): 55 to 281 s each on 16 vCPUs (AMD EPYC, Intel Xeon).", "rev-vdW-DF2 single point on a slab, with a search for lower electronic states, 3 runs (96 to 102 atoms): 29 to 281 s each on 16 vCPUs (AMD EPYC).", "r²SCAN+rVV10 single point on a slab, with a search for lower electronic states, 2 runs (96 to 102 atoms): 116 to 181 s each on 16 vCPUs (AMD EPYC, Intel Xeon).", "optB88-vdW single point on a slab, with a search for lower electronic states, 2 runs (96 to 102 atoms): 31 to 67 s each on 16 vCPUs (AMD EPYC, Intel Xeon).", "RPBE single point on a slab, with a search for lower electronic states, 2 runs (96 to 102 atoms): 21 to 64 s each on 16 vCPUs (AMD EPYC, Intel Xeon).", "rev-vdW-DF2 force constants of an adsorbate by finite differences in the DFT code (102 atoms): 5,262 s on 16 vCPUs (Intel Xeon)."]}